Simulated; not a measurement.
{"material": "amorphous Ti₅₈Nb₂₅Si₁₇", "family": "amorphous metals", "design": {"base": "Ti", "second": "Nb", "second_percent": 25, "third": "Si", "third_percent": 17, "fourth": null, "fourth_percent": 0}, "nominal_atomic_percent": {"Nb": 25.0, "Si": 17.0, "Ti": 58.0}, "method": "One cell of this glass, which learned potentials quenched from the melt and DFT then relaxed. One cell's values scatter about the glass's. So fast a quench leaves more disorder than a real glass has, and the composition may really crystallise or unmix. VASP then calculated the cells in r²SCAN at one k-point, without spin. A cell counts as relaxed if no force is over 0.15 eV/Å. For the moduli, our DFT code relaxed the atoms of this cell further, to a tolerance of 0.01 eV/Å, in r²SCAN at one k-point, at VASP's volume and with spin treated as in VASP. No atom moved by more than 0.12 Å. Our DFT code then relaxed the atoms again under each of six strains, at ±1%. A cell gives no moduli if an atom then moves by over 0.15 Å. One k-point is coarse for a metal, so a finer mesh could move the moduli either way. The moduli are Voigt's averages, an upper bound. Neighbours are counted within the mean of their solid-angle shells, and their means are over the atoms. The mean bond length averages each kind of bond's median. The formation energy is from the elements' crystals and molecules, whose runs had their own cutoff and k-meshes, with no correction.", "check_against_measurements": {"summary": "Against measurements on amorphous metals, this method's mean error, and its root-mean-square error in a change, were: density 3% high and 9% (31 cases); Young's modulus 9% low and 17% (58 cases, and 2 with no value). Over amorphous materials of all sorts, they were 1% high and 2% for 50 bond lengths, and 1% high and 13% for 53 coordination numbers. No formation energy or thermal conductivity was compared. Magnetisations were compared almost only for alloys rich in Fe, Co and Ni. The spins start parallel, so a dilute alloy can keep a moment here and really be no ferromagnet, as Co₄₅Y₅₅ did, with 0.12 T. Moduli for which DFT relaxed the atoms under strain, as here, weren't compared with measurements. In those that were, a learned potential proposed how the atoms shift, which relaxes them less fully, and so gives stiffer values. So this record's method is probably further below measured moduli, on average, than that comparison shows.", "properties": {"density": {"bar": "missed, with an error in a change of 9%, against a bar of 5.5% and 80% for predicting no change", "least_change_taken_as_resolved": "10%"}, "Young's modulus": {"bar": "unchecked", "least_change_taken_as_resolved": "22%"}}}, "atoms_in_the_cell": {"Nb": 24, "Si": 17, "Ti": 57}, "density_g_per_cm3": 5.491, "youngs_modulus_gpa": 90.156, "mean_coordination": 12.163, "mean_bond_length_angstrom": 2.894, "formation_energy_ev_per_atom": -0.201, "bulk_modulus_gpa": 132.948, "shear_modulus_gpa": 32.501, "failures": [], "structure_from_the_learned_potential": {"cubic_cell_side_angstrom": 11.824, "positions_angstrom": {"Nb": [[4.616, 9.467, 9.952], [2.767, 0.276, 9.447], [0.579, 11.217, 1.462], [9.381, 3.41, 2.503], [1.756, 1.229, 0.04], [8.611, 6.669, 2.822], [7.568, 1.026, 7.009], [7.815, 10.35, 2.784], [2.863, 3.696, 2.824], [5.007, 11.452, 8.018], [7.183, 8.572, 9.766], [9.797, 7.186, 9.944], [5.924, 2.035, 9.778], [4.364, 4.488, 4.965], [1.672, 8.416, 6.24], [0.133, 5.267, 2.521], [4.426, 2.15, 7.188], [9.171, 10.108, 10.144], [8.953, 10.988, 5.203], [5.825, 2.72, 1.769], [0.566, 2.219, 2.417], [7.39, 5.691, 6.143], [10.048, 0.707, 2.956], [3.318, 10.45, 0.9]], "Si": [[2.392, 5.756, 1.192], [9.812, 11.074, 0.746], [2.789, 9.852, 8.088], [11.318, 3.492, 4.442], [9.507, 5.329, 7.569], [7.425, 4.765, 1.361], [1.826, 1.89, 7.464], [5.651, 0.069, 2.324], [6.477, 8.018, 2.165], [6.724, 11.309, 10.083], [9.457, 8.324, 4.672], [3.628, 6.597, 6.249], [0.958, 4.727, 9.3], [10.904, 7.4, 1.583], [5.197, 6.813, 9.757], [6.46, 3.203, 5.991], [9.858, 2.185, 7.893]], "Ti": [[10.561, 1.877, 0.245], [2.022, 2.484, 5.015], [0.71, 3.963, 11.795], [8.885, 1.094, 9.921], [10.31, 4.182, 9.741], [8.156, 3.296, 11.265], [11.8, 6.545, 7.542], [7.058, 4.334, 3.813], [0.749, 11.363, 7.633], [11.191, 9.545, 6.041], [11.298, 9.107, 11.604], [7.325, 10.198, 7.5], [5.896, 11.244, 5.141], [4.83, 1.847, 4.4], [11.554, 11.447, 10.396], [7.578, 5.79, 9.256], [2.759, 7.289, 8.594], [4.768, 0.575, 11.568], [1.319, 5.382, 5.188], [0.105, 7.58, 4.03], [6.983, 8.636, 4.928], [3.113, 2.996, 9.622], [5.991, 7.597, 7.382], [3.026, 0.588, 2.819], [0.516, 11.532, 4.266], [1.536, 8.26, 1.511], [4.221, 7.773, 0.393], [11.11, 1.236, 5.817], [0.169, 2.035, 9.437], [2.541, 4.439, 7.311], [5.656, 4.533, 11.094], [10.015, 11.317, 7.867], [9.754, 5.479, 0.358], [7.532, 1.439, 3.797], [3.54, 3.325, 0.379], [2.949, 11.612, 5.923], [7.597, 3.432, 8.307], [2.885, 6.912, 3.568], [10.153, 5.743, 5.104], [10.671, 9.683, 2.797], [2.048, 9.724, 3.743], [6.197, 9.954, 0.485], [9.009, 3.178, 5.61], [4.313, 9.151, 5.993], [5.0, 5.54, 1.964], [7.654, 0.717, 0.658], [3.081, 5.537, 10.559], [4.676, 9.498, 3.143], [0.008, 8.938, 8.8], [0.53, 6.678, 11.055], [5.474, 6.917, 4.409], [9.035, 8.01, 7.36], [8.744, 8.601, 0.683], [11.652, 3.788, 6.99], [5.072, 4.864, 7.955], [6.967, 6.801, 11.776], [1.976, 9.451, 10.624]]}}, "structure_relaxed_by_dft": {"cubic_cell_side_angstrom": 11.802, "positions_angstrom": {"Nb": [[4.633, 9.456, 9.893], [2.743, 0.271, 9.423], [0.556, 11.251, 1.514], [9.369, 3.42, 2.447], [1.751, 1.249, 11.714], [8.54, 6.715, 2.862], [7.556, 1.042, 6.989], [7.75, 10.38, 2.712], [3.035, 3.73, 2.892], [4.998, 11.443, 7.94], [7.202, 8.591, 9.777], [9.946, 7.069, 9.881], [5.932, 2.049, 9.866], [4.365, 4.481, 5.033], [1.701, 8.416, 6.155], [0.148, 5.177, 2.466], [4.447, 2.19, 7.225], [9.179, 10.107, 10.168], [8.974, 10.953, 5.169], [5.812, 2.722, 1.784], [0.63, 2.195, 2.222], [7.53, 5.876, 5.99], [10.06, 0.775, 3.054], [3.235, 10.386, 0.924]], "Si": [[2.388, 5.737, 1.187], [9.803, 11.03, 0.863], [2.796, 9.79, 8.085], [11.329, 3.26, 4.346], [9.46, 5.213, 7.535], [7.395, 4.792, 1.384], [1.828, 1.893, 7.418], [5.646, 0.112, 2.314], [6.369, 8.034, 2.183], [6.707, 11.288, 10.077], [9.47, 8.003, 4.965], [3.604, 6.599, 6.26], [0.893, 4.883, 9.207], [10.837, 7.345, 1.628], [5.202, 6.807, 9.702], [6.474, 3.256, 6.007], [9.8, 2.231, 7.844]], "Ti": [[10.52, 1.898, 0.179], [2.082, 2.385, 4.937], [0.726, 3.989, 11.685], [8.785, 1.143, 9.843], [10.239, 4.09, 9.717], [8.105, 3.268, 11.286], [11.655, 6.636, 7.292], [6.998, 4.31, 3.809], [0.784, 11.325, 7.668], [11.149, 9.55, 6.099], [11.315, 9.122, 11.705], [7.377, 10.245, 7.525], [6.002, 11.202, 5.138], [4.86, 1.78, 4.466], [11.581, 11.414, 10.43], [7.63, 5.834, 9.3], [2.714, 7.261, 8.597], [4.702, 0.563, 11.577], [1.342, 5.308, 5.095], [0.081, 7.453, 4.063], [7.037, 8.701, 4.775], [3.077, 3.007, 9.62], [5.982, 7.63, 7.331], [3.068, 0.643, 2.732], [0.473, 11.518, 4.248], [1.48, 8.242, 1.579], [4.101, 7.744, 0.275], [11.157, 1.19, 5.937], [0.12, 2.019, 9.336], [2.52, 4.441, 7.254], [5.645, 4.557, 11.058], [10.044, 11.328, 7.949], [9.687, 5.468, 0.354], [7.538, 1.421, 3.728], [3.501, 3.308, 0.451], [2.956, 11.579, 5.896], [7.521, 3.453, 8.345], [2.9, 6.918, 3.562], [10.148, 5.437, 4.977], [10.522, 9.562, 2.959], [1.976, 9.73, 3.737], [6.121, 9.944, 0.48], [8.987, 3.064, 5.492], [4.294, 9.147, 6.001], [4.988, 5.598, 1.898], [7.665, 0.687, 0.631], [3.099, 5.486, 10.505], [4.608, 9.595, 3.172], [0.061, 8.912, 8.811], [0.577, 6.735, 11.07], [5.483, 6.93, 4.457], [8.983, 8.026, 7.558], [8.695, 8.611, 0.71], [11.633, 3.779, 6.9], [5.035, 4.925, 7.896], [6.892, 6.823, 11.773], [2.014, 9.39, 10.611]]}}, "run_times": ["tight r²SCAN relaxation in our DFT code, 6 runs (98 to 102 atoms): 28 to 82 s each on 16 vCPUs (AMD EPYC, Intel Xeon).", "r²SCAN relaxations in our DFT code at a strain of each sign, 23 runs (98 to 102 atoms): 52 to 139 s each on 16 vCPUs (AMD EPYC, Intel Xeon)."]}